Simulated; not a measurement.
{"formula": "La2Au3In", "space_group": "Fmmm", "property": "Bader charges", "method": {"name": "r²SCAN, with Bader's analysis of the density", "program": "our DFT code", "known_error": "In our tests on over 100 crystals, our DFT code's and VASP's mean charges of an element differed by 0.01 e in the median, and by about 0.3 e at most, in perchlorates, where our DFT code's match a calculation with all the electrons."}, "notes": ["Sites are numbered by element in the order of the structure's list, and are given only where an element's atoms differ by 0.05 e or more.", "A Bader charge is not an oxidation state: in a salt it's usually smaller, and in an alloy it also counts how the atoms share the space.", "Our own script averages the atoms' charges, and gives any maximum of the density on a bond between two like atoms of a non-metal or metalloid to those atoms.", "Electrons between the atoms, as in an electride, count as an atom's unless the density has a maximum there.", "The values leave out spin–orbit coupling."], "structure": {"cell": {"a": 7.405, "b": 9.637, "c": 16.72}, "sites": [["La", "8f", 0.25, 0.25, 0.25], ["La", "8g", 0.2379, 0, 0], ["Au", "8i", 0, 0, 0.1685], ["Au", "16m", 0, 0.2471, 0.4164], ["In", "8i", 0, 0, 0.3342]], "relaxed_in": "r²SCAN", "starting_structure": "a calculated one from the Alexandria database"}, "values": {"mean_charges_e": {"La": 1.57, "Au": -1.01, "In": -0.11}, "charges_of_unlike_sites_e": {"La1": 1.54, "La2": 1.6, "Au1": -1.09, "Au2": -0.97}, "mean_basin_volumes_Å3": {"La": 22.2, "Au": 27.0, "In": 23.7}}, "ground_state": {"method": "r²SCAN", "program": "our DFT code", "energy_above_hull_meV_per_atom": 41, "magnetic_order": "none"}, "run_times": {"this_property": ["Our DFT code, r²SCAN single point with Bader charges (12 atoms, 300 k-points): 32 s on 16 vCPUs (Intel Xeon)."]}}